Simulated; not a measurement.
{"formula": "Rb2Ni(CO3)2", "space_group": "R-3m", "property": "relaxed structure and formation energy", "method": {"name": "r²SCAN+U (U = 2.4 eV on Ni)", "program": "dft", "known_error": "On oxides and halides with a U in our tests, it missed measured formation enthalpies by 0.03 eV per atom and volumes by 1% on average. Its competing phases and elements may have used any of our builds. Put on one zero, their energies agreed within 0.13 meV per atom in nine of ten, but about one magnetic run in fifty ended in another state."}, "notes": ["A learned potential took the relaxation's first steps, and DFT finished it. No distortion of lower symmetry was looked for, except any that an order of spins or orbitals brings, so the crystal may be unstable against one.", "The hull is built from a list of measured and predicted phases of these elements, in the same method. Most of those were relaxed by a learned potential and then loosely by DFT, which in a few left the potential's cell as it was.", "The energies of the metals with a U, and of O₂, F₂ and Cl₂, each have a shift that is fitted to measured formation enthalpies.", "The formation energy is relative to bcc Rb, Ni's fitted energy, graphite and O₂'s fitted energy.", "Our list of phases has no other structure of this formula, so none was compared.", "Its gap is called direct or indirect in the zone of the magnetic cell, which is twice as large as the crystal's primitive cell and folds its bands.", "In our tests on oxides of divalent Mn or Ni, the gap in r²SCAN with a U was mostly too narrow, by up to 1.8 eV.", "r²SCAN+U can choose the wrong magnetic order, or give one to a crystal that really has none."], "structure": {"cell": {"a": 5.205, "c": 18.241}, "sites": [["Rb", "6c", 0, 0, 0.209], ["Ni", "3a", 0, 0, 0], ["C", "6c", 0, 0, 0.3975], ["O", "18h", 0.1432, 0.8568, 0.6]], "relaxed_in": "r²SCAN+U (U = 2.4 eV on Ni)", "before_relaxation": {"source": "a calculated one from the Alexandria database", "space_group": "R-3m", "cell": {"a": 5.255, "c": 18.798}, "sites": [["Rb", "6c", 0, 0, 0.2106], ["Ni", "3a", 0, 0, 0], ["C", "6c", 0, 0, 0.3968], ["O", "18h", 0.1432, 0.8568, 0.6007]]}}, "values": {"formation_energy_eV_per_atom": -1.704, "energy_above_hull_meV_per_atom": 50, "band_gap_eV": 3.16, "gap_is_direct": false, "least_direct_gap_eV": 3.34, "density_g_per_cm3": 4.07, "volume_Å3_per_atom": 12.97, "magnetic_order": "antiferromagnetic", "kind_of_order_is_decided_in_this_method": true, "net_moment_μB_per_formula_unit": 0.0, "dimensions_of_bonding": 3, "is_polar": false, "nearest_neighbours_Å": {"C–O": 1.29, "Ni–O": 2.1, "Rb–O": 2.82}, "neighbours": {"Rb": "9 O (6 at 2.82 and 3 at 3.11 Å), 4 C (3 at 3.20 and 1 at 3.44 Å) and 3 Rb at 3.38 Å [3 more O at 3.72 Å]", "Ni": "6 O at 2.10 Å [NiO₆ octahedron]", "C": "3 O at 1.29 Å and 4 Rb (3 at 3.20 and 1 at 3.44 Å)", "O": "1 C at 1.29 Å, 1 Ni at 2.10 Å (C–O–Ni 143°) and 3 Rb (2 at 2.82 and 1 at 3.11 Å)"}, "shortest_distances_of_other_pairs_Å": {"Rb–Ni": 3.76}, "lowest_mixture_of_other_formulas": [{"formula": "Rb2CO3", "space_group": "P2_1/c", "share_of_atoms": 0.545, "formation_energy_eV_per_atom": -1.959, "structure_is_from": "the Materials Project"}, {"formula": "NiCO3", "space_group": "R-3c", "share_of_atoms": 0.455, "formation_energy_eV_per_atom": -1.506, "structure_is_from": "the Materials Project"}], "energy_above_that_mixture_meV_per_atom": 50}, "notes_on_the_results": {"notes": ["Through its 6 O, Ni shares corners with 6 C. Through its 3 O, C shares corners with 3 Ni. That count leaves out Rb.", "Occupations of the d shells' natural orbitals, out of 1 for each spin, with U = 2.4 eV on Ni: Ni, majority 1.00 × 3, 0.99 × 2 and minority 1.00 × 3, 0.10 × 2."]}, "run_times": {"relaxation_and_ground_state": ["The learned potential PET-OMat, first guess at the structure, which DFT may not use (11 atoms): 8 s on 4 vCPUs (Intel Xeon).", "r²SCAN+U single point, 9 runs: from 7 s (11 atoms, 50 k-points, light settings) to 21 s (22 atoms, 32 k-points, spin-polarised, light settings) on 4 vCPUs (Intel Xeon), summing to 2.2 min.", "r²SCAN+U single point (22 atoms, 144 k-points, spin-polarised): 20 s on 16 vCPUs (Intel Xeon).", "r²SCAN+U relaxation (11 atoms, 108 k-points, spin-polarised, 7 steps): 7 s on 16 vCPUs (Intel Xeon).", "r²SCAN+U single point with band energies, 2 runs (22 atoms, 144 k-points, spin-polarised): 23 s (bands at 20 k-points) and 37 s (bands at 99 k-points) on 16 vCPUs (Intel Xeon).", "Together these used 33 vCPU-minutes."]}}